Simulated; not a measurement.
{"formula": "RhCuAgZn", "space_group": "F-43m", "property": "orbital make-up of the electronic states", "method": {"name": "r²SCAN, with Löwdin's projections of the states", "program": "our DFT code", "known_error": "In our tests on 61 crystals, our DFT code and VASP agreed within 0.05 eV on a centre and 1 point on a share nine times in ten, but another choice of orbitals often changes a share by 10 to 60% of itself, and typically moves a centre by 0.1 eV, or by 0.3 for an early metal's d and 0.7 for a metal's p."}, "notes": ["Our DFT code projects the states on free atoms' orbitals, made orthogonal by Löwdin's method, and our own script averages over energy, so counts and shares are approximate.", "A shell's centre is the mean energy of the middle 80% of its filled states, over all its element's atoms, and its marks are the means around their 10% and 90% points. Its count includes its share of the bonds, so a formally empty shell has one too.", "In our tests against measurement (in arXiv:1505.05245 and arXiv:2007.11150), r²SCAN put the d states of Zn and Cd 1.6 to 3.2 eV too high.", "Energies are from the Fermi level, and states are counted down to −12 eV, or −17 for Zn 3d. A shell may have gaps between its marks, so its centre is a mean and needn't be a level. Weight in a distant band can pull a mark far out, and the centre too.", "Densities of states are of both spins, and are converged to about 5%, except beside narrow peaks and in dips. Those at the Fermi level are averaged over about 0.1 eV, so beside a steep edge they take in its tail."], "caution": "Some of these results are doubtful; see the notes after them.", "structure": {"cell": {"a": 6.038}, "sites": [["Rh", "4a", 0, 0, 0], ["Cu", "4c", 0.25, 0.25, 0.25], ["Ag", "4b", 0.5, 0.5, 0.5], ["Zn", "4d", 0.75, 0.75, 0.75]], "relaxed_in": "r²SCAN", "starting_structure": "a calculated one from the Alexandria database"}, "values": {"filled_shells": {"Rh 4d": {"electrons_per_atom": 8.8, "centre_eV": -2.01, "lower_mark_eV": -4.6, "upper_mark_eV": -0.8}, "Cu 3d": {"electrons_per_atom": 9.8, "centre_eV": -2.52, "lower_mark_eV": -4.0, "upper_mark_eV": -1.2}, "Ag 4d": {"electrons_per_atom": 9.8, "centre_eV": -5.34, "lower_mark_eV": -6.7, "upper_mark_eV": -3.4}, "Zn 3d": {"electrons_per_atom": 10.0, "centre_eV": -7.38, "lower_mark_eV": -7.5, "upper_mark_eV": -6.3}}, "states_at_the_fermi_level_per_eV_per_atom": 0.23, "mean_states_per_eV_per_atom_in_ranges_from_the_fermi_level": {"−1.5 to 0 eV": 0.84, "−0.3 to 0 eV": 0.23, "0 to 0.3 eV": 0.26, "0 to 1.5 eV": 0.32}, "shares_at_the_fermi_level_percent": {"Rh 4d": 38, "Cu 3d": 12, "Ag 4d": 3, "Zn 3d": 1, "the rest": 47}, "states_at_the_fermi_level_per_eV_per_atom_of_its_element": {"Rh 4d": 0.35, "Cu 3d": 0.11, "Ag 4d": 0.03, "Zn 3d": 0.008}}, "ground_state": {"method": "r²SCAN", "program": "our DFT code", "energy_above_hull_meV_per_atom": 108, "magnetic_order": "none"}, "notes_on_the_results": {"notes": ["Within 1.5 eV of the Fermi level the density of states, per eV and atom and averaged over about 0.1 eV, is highest (3.57) at −0.95 eV. It stays above half of that from −1.08 to −0.83 eV. Within 1.5 eV of the Fermi level it is lowest (0.10) at −1.35 eV.", "The rest of the states lies in shells that aren't named, such as most elements' outer s, or in no orbital, as between the atoms. At the Fermi level it is so large that the named shells are a poor description. Most metals' empty p shells aren't projected on, so their neighbours' counts and shares take in part of that weight."]}, "run_times": {"this_property": ["Our DFT code, r²SCAN single point with density of states (4 atoms, 10×10×10 k-mesh, 19×19×19 k-mesh for the density of states): 22 s on 4 vCPUs (Intel Xeon)."]}}